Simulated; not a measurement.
{"reaction": "PH2(NCO) → PH + HNCO", "what": "Reductive elimination of H–NCO from (isocyanato)phosphine, in the gas", "ligands": {"NCO": "isocyanato"}, "about": "Each species is calculated as one uncharged molecule in vacuum, in its lowest form found, whatever its form in a real solid, liquid or vapour. Molecules are chosen to fill series, and some have never been made.", "series": ["Reductive elimination of H–NCO from MH2(NCO), in the gas", "Reductive elimination of H–X from PH2X, in the gas"], "method": {"program": "The DFT code, in Gaussian basis sets, with all electrons and scalar relativity (X2C).", "structures": "Shapes, conformers and spins were searched with the learned potential OrbMol-v2. The lowest few of each spin were then relaxed in PBE0-D3(BJ), which also gave the harmonic vibrations. That used x2c-TZVPPall on C and H, and the energies' basis on other atoms.", "energies": "Single points on those structures, each with a search for lower electronic states, in x2c-TZVPPall (quadruple zeta from K on) with added diffuse functions, and with no counterpoise correction. Open shells are unrestricted, and so is a singlet where that lowers it. Each species has the spin that is lowest in ωB97M-V, which is the main method. ωB97M(2) is a double hybrid.", "CCSD(T)": "On restricted Hartree–Fock orbitals, in x2c-TZVPPall, plus MP2's change on going to x2c-QZVPPall with added diffuse functions. Hf to Hg instead have cc-pwCVTZ-PP and cc-pwCVQZ-PP, with core potentials. The valence is correlated, with any shells just under it, and the rest is frozen. It isn't extrapolated to a complete basis.", "thermal_terms": "An ideal gas at 1 bar, of rigid rotors with PBE0-D3(BJ)'s unscaled harmonic vibrations. The entropy of modes under about 100 cm⁻¹ is damped by Grimme's formula. Only one conformer counts, so entropies and free energies of floppy molecules are rough. All the methods share these terms, and the spin–orbit shift.", "charges_and_bond_orders": "Intrinsic charges and spin populations come from the DFT code's own form of intrinsic atomic orbitals, and bond orders are Wiberg–Mayer indices in similar orbitals.", "spin_orbit_coupling": "Only degenerate radicals' first-order lowering is counted, from their PBE0 orbitals, or for a free atom from the DFT code's built-in PBE atom."}, "check_against_measurements": "This reaction counts as unchecked, as the check had too few cases like it. On 16 measured enthalpies of reductive elimination (of H2, CH4, SiH4 or a halogen, mostly from groups 13 and 14), ωB97M-V is off by a mean of 11 kJ/mol (3.7%), and passes the marks that were set beforehand.", "check_of_the_search": "Of 139 random reactions that were searched again, with 2.5 times the effort and other random starts, 0 of 263 species and 2 of 32 saddles came out over 4 kJ/mol lower. The largest fall in a barrier was 41 kJ/mol (13%). The reaction enthalpies moved by a mean of 0.1 kJ/mol (0.04%). That leaves out 1 whose repeat hadn't ended.", "products_less_reactants": {"enthalpy_at_298_K_kJ_per_mol": {"ωB97M-V": 216.4, "PBE0-D3(BJ)": 206.9, "r²SCAN-D4": 200.5, "ωB97M(2)": 210.5, "CCSD(T)": 199.7}, "agreement": "The 5 values agree on its sign. They span 17 kJ/mol, or 8% of ωB97M-V's.", "its_parts_kJ_per_mol": {"ωB97M-V electronic energy": 223.3, "spin–orbit shift": 0.0, "PBE0-D3(BJ) zero-point energy": -11.2, "heating to 298 K": 4.4}, "PBE0-D3(BJ)_entropy_at_298_K_J_per_mol_K": 139, "ωB97M-V_Gibbs_energy_at_1_bar_kJ_per_mol": {"298 K": 175, "500 K": 146, "700 K": 116}, "D3(BJ)_dispersion's_part_of_PBE0's_value_kJ_per_mol": 5.1}, "barrier": {"path": "One step, in the reactant's spin, in which a hydrogen moves from the centre to the ligand, which leaves. No other mechanism was searched, and one may be faster. No saddle in the product's spin was searched, nor the crossing to it, so the real rate may be higher or lower by powers of ten.", "search": "It's the lowest found in 16 tries with the learned potential OrbMol-v2, refined in PBE0-D3(BJ). It was followed downhill to both sides in PBE0-D3(BJ) too.", "check_against_measurements": "This reaction counts as unchecked, as the check had too few cases like it. A check on 9 measured activation energies (of β-hydride elimination from alkyls of B, Al and Ga, and of the decay of SiH4, Si2H6 and GeH4) missed its marks, as only 5 gave a saddle in PBE0. With ωB97M-V added for such saddles, 9 of the same cases give one, and ωB97M-V is off by a mean of 10 kJ/mol (6.3%), and most on Si2H6, whose saddle lies under its products. Its changes between like molecules are 83% off, and too few are clear for a verdict.", "notes": ["The saddle is a singlet, and leads to products of that spin or to their complex. Reaching the triplet product needs a change of spin, and a saddle in that spin may lie lower."], "from_the_separate_reactants_to_the_saddle_without_tunnelling": {"enthalpy_at_298_K_kJ_per_mol": {"ωB97M-V": 266.0, "PBE0-D3(BJ)": 257.2, "r²SCAN-D4": 253.6, "ωB97M(2)": 269.7, "CCSD(T)": 269.0}, "agreement": "The 5 values agree on its sign. They span 16 kJ/mol, or 6% of ωB97M-V's.", "its_parts_kJ_per_mol": {"ωB97M-V electronic energy": 274.7, "spin–orbit shift": 0.0, "PBE0-D3(BJ) zero-point energy": -8.4, "heating to 298 K": -0.4}, "PBE0-D3(BJ)_entropy_at_298_K_J_per_mol_K": 2, "ωB97M-V_Gibbs_energy_at_1_bar_kJ_per_mol": {"298 K": 265, "500 K": 264, "700 K": 263}, "D3(BJ)_dispersion's_part_of_PBE0's_value_kJ_per_mol": 0.2}, "saddle_in_PBE0-D3(BJ)": {"imaginary_wavenumber_cm⁻¹": 663, "breaking": [{"bond": "P–H", "length_Å": 1.817, "order": 0.28}, {"bond": "P–N", "length_Å": 1.913, "order": 0.64}], "forming": [{"bond": "N–H", "length_Å": 1.107, "order": 0.58}], "moving_hydrogen's_intrinsic_charge_e": 0.34, "centre's_intrinsic_charge_e": -0.1, "atoms_Å": "P 0.000 0.000 0.000; H -1.091 -0.766 -0.488; H -1.180 1.379 -0.090; O -1.407 2.645 2.735; C -1.306 1.878 1.874; N -1.262 1.064 0.968"}}, "rates": {"method": "Transition-state theory for this one path, with no tunnelling or recrossing. It's capped where the step or its reverse would outrun the collisions of hard spheres 5 Å across. No saddle in the product's spin was searched, nor the crossing to it, so the real rate may be higher or lower by powers of ten. It's the forward rate alone, in the high-pressure limit, so a small molecule at a reactor's pressure can be far slower, and a surface far faster. The rates aren't checked against measurements, and an error of 10 kJ/mol changes one 8-fold at 300 °C. The methods share their entropies, whose error can be tenfold too, and isn't in the spread.", "200 °C": {"log10_of_the_rate_per_s": {"ωB97M-V": -16.2, "PBE0-D3(BJ)": -15.2, "r²SCAN-D4": -14.8, "ωB97M(2)": -16.6, "CCSD(T)": -16.5}, "spread_across_methods_in_powers_of_ten": 1.8, "in_ωB97M-V": {"set_by": "the saddle", "ΔH_kJ_per_mol": 266, "log10_of_the_prefactor_of_exp(−ΔH/RT)_per_s": 13.2}}, "300 °C": {"log10_of_the_rate_per_s": {"ωB97M-V": -10.9, "PBE0-D3(BJ)": -10.1, "r²SCAN-D4": -9.8, "ωB97M(2)": -11.3, "CCSD(T)": -11.2}, "spread_across_methods_in_powers_of_ten": 1.5, "in_ωB97M-V": {"set_by": "the saddle", "ΔH_kJ_per_mol": 266, "log10_of_the_prefactor_of_exp(−ΔH/RT)_per_s": 13.3}}, "400 °C": {"log10_of_the_rate_per_s": {"ωB97M-V": -7.2, "PBE0-D3(BJ)": -6.6, "r²SCAN-D4": -6.3, "ωB97M(2)": -7.5, "CCSD(T)": -7.5}, "spread_across_methods_in_powers_of_ten": 1.3, "in_ωB97M-V": {"set_by": "the saddle", "ΔH_kJ_per_mol": 265, "log10_of_the_prefactor_of_exp(−ΔH/RT)_per_s": 13.4}}}, "species": [{"species": "PH2(NCO)", "name": "(isocyanato)phosphine", "formula": "CH2NOP", "spin": "singlet", "starts_relaxed": {"by the learned potential": 24, "by DFT, until clearly higher": 3}, "in_PBE0-D3(BJ)": {"bonds_to_the_centre": [{"ligand": "H", "count": 2, "distances_Å": {"P–H": 1.421}, "bond_order": 0.96, "relaxed_force_constant_N_per_m": 323, "ligand's_intrinsic_charge_e": 0.0}, {"ligand": "NCO", "count": 1, "distances_Å": {"P–N": 1.703}, "bond_order": 0.87, "relaxed_force_constant_N_per_m": 343, "ligand's_intrinsic_charge_e": -0.4}], "angles_degrees": {"H–P–H": [92], "H–P–N": [97]}, "centre's_charge_e": {"intrinsic": 0.4, "Bader": 1.79}, "dipole_moment_D": 2.18, "highest_filled_level_eV": -7.56, "orbital_gap_eV": 6.88, "zero_point_energy_kJ_per_mol": 82.0, "entropy_at_298_K_J_per_mol_K": 296, "strongest_harmonic_infrared_bands_[cm⁻¹,km/mol]": [[599, 52], [928, 48], [2377, 808], [2388, 60], [2398, 810]], "atoms_Å": "P 0.000 0.000 0.000; H -0.690 -1.228 -0.185; H -0.612 0.573 -1.147; O -1.179 1.779 3.235; C -1.071 1.229 2.214; N -1.059 0.664 1.157"}}, {"species": "PH", "name": "phosphorus monohydride", "formula": "HP", "spin": "triplet", "⟨S²⟩_in_ωB97M-V": 2.004, "spins_tried": ["singlet", "triplet"], "starts_relaxed": {"by the learned potential": 18, "by DFT, until clearly higher": 2}, "in_PBE0-D3(BJ)": {"bonds_to_the_centre": [{"ligand": "H", "count": 1, "distances_Å": {"P–H": 1.427}, "bond_order": 1.0, "relaxed_force_constant_N_per_m": 323, "ligand's_intrinsic_charge_e": 0.02}], "centre's_charge_e": {"intrinsic": -0.02, "Bader": 0.52}, "centre's_intrinsic_spin_population": 2.04, "dipole_moment_D": 0.44, "highest_filled_level_eV": -7.4, "orbital_gap_eV": 4.52, "zero_point_energy_kJ_per_mol": 14.2, "entropy_at_298_K_J_per_mol_K": 196, "strongest_harmonic_infrared_bands_[cm⁻¹,km/mol]": [[2372, 63]], "atoms_Å": "P 0.000 0.000 0.000; H -0.622 0.498 1.184"}}, {"species": "HNCO", "name": "isocyanic acid", "formula": "CHNO", "smiles": "N=C=O", "spin": "singlet"}], "run_times": ["search over shapes, conformers and spins, with the learned potential OrbMol-v2, 3 runs (2 to 6 atoms): 16 to 26 s each on 4 vCPUs (AMD EPYC).", "PBE0-D3(BJ) relaxations and vibrations, in the DFT code, 3 runs (2 to 6 atoms): 7 to 65 s each on 4 vCPUs (AMD EPYC).", "single points in four functionals, with PBE0's charges and bond orders, in the DFT code, 4 runs (2 to 6 atoms): 8 to 56 s each on 4 vCPUs (AMD EPYC).", "CCSD(T) in a triple-zeta basis, and MP2 in a quadruple-zeta one, in the DFT code, 2 runs (6 atoms): 14 to 17 s each on 8 vCPUs (AMD EPYC, Intel Xeon).", "CCSD(T) in a triple-zeta basis, and MP2 in a quadruple-zeta one, in the DFT code, 2 runs (2 to 4 atoms): 4 to 8 s each on 4 vCPUs (AMD EPYC).", "search for the saddle point, with the learned potential OrbMol-v2 (6 atoms): 56 s on 4 vCPUs (AMD EPYC).", "PBE0-D3(BJ) saddle search and vibrations, in the DFT code (6 atoms): 119 s on 4 vCPUs (AMD EPYC)."]}